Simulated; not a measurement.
{"material": "amorphous In₄₅Sn₃₇Ga₁₈ oxide", "family": "amorphous oxide semiconductors", "design": {"base": "In", "second": "Sn", "second_percent": 37, "third": "Ga", "third_percent": 18, "fourth": null, "fourth_percent": 0}, "nominal_atomic_percent": {"Ga": 6.7, "In": 16.76, "O": 62.76, "Sn": 13.78}, "method": "One cell of this glass, which learned potentials quenched from the melt and DFT then relaxed. One cell's values scatter about the glass's. Springs kept the hot anions from pairing. So fast a quench leaves more disorder than a real glass has, and the composition may really crystallise or unmix. VASP then calculated the cells in r²SCAN+rVV10 at one k-point, without spin. A cell counts as relaxed if no force is over 0.15 eV/Å. A learned potential proposes how the ions follow a strain or a field, and directions in which it slides are pinned. That can leave one cell's modulus a fifth too high. The moduli are Voigt's averages, an upper bound. Neighbours are counted within 1.32 times the cation's usual distance to its three nearest anions, and their means are over the cations. The mean bond length averages each kind of bond's median. The formation energy is from the elements' crystals and molecules, whose runs had their own cutoff and k-meshes, with no correction. The electrons' responses are plain r²SCAN's. The spectrum is of independent electrons on a finer mesh, with the empty bands raised by HSE06's shift. Tauc's line is fitted where α is 30,000 to 200,000 per cm, and no gap is given where it ends well below the cells' lowest transitions. The index is at 633 nm, from ε∞ in a finite field, with that spectrum's dispersion.", "check_against_measurements": {"summary": "Against measurements on dense films and bulk glasses of oxides and oxynitrides, this method's mean error, and its root-mean-square error in a change, were: density 1% low and 5% (45 cases); Young's modulus 18% low and 21% (29 cases); index 1% high and 3% (34 cases); dielectric constant κ 3% low and 37% (76 cases); Tauc gap 13% low and 23% (31 cases, and 1 with no value). Over amorphous materials of all sorts, they were 1% high and 2% for 50 bond lengths, and 1% high and 13% for 53 coordination numbers. No formation energy or thermal conductivity was compared.", "properties": {"density": {"bar": "met", "least_change_taken_as_resolved": "12%"}, "Young's modulus": {"bar": "missed, with an error in a change of 21% (23% among films), against a bar of 11% and 64% for predicting no change", "least_change_taken_as_resolved": "26%"}, "refractive index": {"bar": "missed, with an error in a change of 4.1% among films, against a bar of 3.5% and 19% for predicting no change", "least_change_taken_as_resolved": "7%"}, "dielectric constant κ": {"bar": "missed, with an error in a change of 37% (45% among films), against a bar of 15% and 90% for predicting no change", "least_change_taken_as_resolved": "57%"}, "mean bond length": {"bar": "missed, with an error in a change of 2.7% among films, against a bar of 2% and 22% for predicting no change", "least_change_taken_as_resolved": "4%"}, "mean coordination number": {"bar": "missed, with an error in a change of 13% (15% among films), against a bar of 10% and 69% for predicting no change", "least_change_taken_as_resolved": "17%"}}}, "atoms_in_the_cell": {"Ga": 6, "In": 18, "O": 64, "Sn": 14}, "density_g_per_cm3": 6.568, "youngs_modulus_gpa": 107.496, "mean_coordination": 5.474, "mean_bond_length_angstrom": 2.087, "formation_energy_ev_per_atom": -1.793, "bulk_modulus_gpa": 105.144, "shear_modulus_gpa": 40.424, "failures": [], "structure_from_the_learned_potential": {"cubic_cell_side_angstrom": 10.951, "positions_angstrom": {"Ga": [[9.494, 5.683, 8.124], [8.701, 10.218, 9.607], [10.618, 8.151, 3.793], [3.005, 6.007, 3.815], [4.806, 6.291, 6.471], [7.458, 0.989, 0.727]], "In": [[7.658, 7.374, 0.035], [1.261, 4.402, 8.7], [7.706, 10.101, 3.923], [2.223, 8.408, 6.475], [9.673, 2.286, 2.246], [4.14, 3.254, 6.036], [9.893, 9.059, 6.824], [9.224, 2.737, 9.604], [2.871, 9.975, 9.306], [5.363, 9.707, 0.452], [10.731, 5.807, 1.171], [5.018, 1.733, 9.615], [3.694, 4.573, 0.762], [0.095, 7.79, 9.876], [10.082, 9.829, 1.233], [4.676, 10.432, 5.47], [1.324, 1.431, 10.947], [9.887, 2.193, 5.334]], "O": [[3.505, 7.564, 2.708], [8.2, 9.003, 5.656], [6.255, 10.419, 6.94], [7.909, 1.062, 9.545], [10.392, 0.98, 0.807], [5.757, 3.017, 2.426], [3.938, 10.245, 1.948], [1.297, 7.336, 0.642], [5.243, 0.996, 3.999], [7.905, 0.905, 5.246], [1.84, 8.034, 8.739], [5.301, 5.652, 1.604], [7.269, 6.562, 3.619], [9.799, 7.509, 8.175], [2.41, 3.315, 7.386], [4.647, 6.324, 4.636], [0.898, 9.414, 2.723], [8.13, 5.47, 0.705], [3.205, 6.527, 7.287], [2.333, 5.121, 2.266], [8.001, 10.216, 0.471], [9.646, 7.635, 0.572], [0.223, 3.646, 1.632], [7.74, 0.88, 2.603], [10.843, 6.38, 3.183], [2.776, 5.211, 9.972], [5.426, 7.173, 9.253], [1.765, 6.721, 5.046], [6.157, 2.225, 7.939], [0.713, 1.227, 5.929], [7.545, 8.739, 9.3], [5.181, 4.703, 7.311], [2.927, 2.548, 1.221], [0.317, 3.698, 4.508], [0.332, 9.225, 5.316], [5.849, 9.131, 4.09], [6.353, 8.226, 1.386], [9.162, 10.693, 7.794], [8.754, 2.581, 7.137], [4.018, 9.144, 7.348], [6.213, 7.45, 6.648], [1.556, 10.407, 7.759], [5.567, 0.952, 0.645], [0.341, 2.554, 9.382], [10.485, 0.923, 3.686], [8.207, 5.489, 6.581], [2.94, 1.324, 9.377], [2.362, 1.399, 3.389], [8.656, 3.232, 3.826], [10.735, 5.512, 9.794], [3.786, 1.23, 6.416], [8.153, 2.752, 0.638], [2.786, 9.817, 4.911], [10.904, 4.981, 7.087], [3.11, 4.07, 4.415], [10.407, 9.779, 10.08], [3.66, 8.426, 10.766], [9.849, 7.109, 5.35], [1.877, 10.372, 0.201], [8.23, 4.471, 8.923], [5.305, 3.624, 10.607], [9.252, 9.101, 3.005], [5.085, 10.397, 9.459], [6.227, 3.336, 5.466]], "Sn": [[1.187, 10.899, 4.326], [7.063, 3.97, 7.261], [0.136, 5.561, 5.138], [5.531, 7.352, 3.02], [6.668, 4.224, 1.039], [6.89, 2.256, 3.948], [2.045, 1.345, 7.421], [5.875, 8.842, 8.151], [7.584, 0.876, 7.292], [1.74, 3.339, 3.063], [2.438, 8.802, 1.479], [7.781, 7.076, 5.408], [4.217, 1.269, 2.293], [3.465, 6.932, 9.285]]}}, "structure_relaxed_by_dft": {"cubic_cell_side_angstrom": 10.935, "positions_angstrom": {"Ga": [[9.469, 5.666, 8.108], [8.687, 10.203, 9.592], [10.607, 8.134, 3.786], [2.993, 6.006, 3.798], [4.793, 6.283, 6.471], [7.457, 0.987, 0.707]], "In": [[7.677, 7.377, 0.058], [1.265, 4.402, 8.674], [7.696, 10.088, 3.914], [2.213, 8.39, 6.459], [9.649, 2.284, 2.241], [4.132, 3.246, 6.03], [9.892, 9.064, 6.836], [9.216, 2.743, 9.604], [2.854, 9.967, 9.298], [5.377, 9.693, 0.445], [10.753, 5.786, 1.167], [5.003, 1.733, 9.604], [3.691, 4.567, 0.756], [0.093, 7.776, 9.861], [10.088, 9.819, 1.23], [4.67, 10.419, 5.46], [1.312, 1.442, 0.005], [9.87, 2.193, 5.33]], "O": [[3.503, 7.554, 2.698], [8.202, 9.003, 5.655], [6.243, 10.404, 6.928], [7.888, 1.065, 9.556], [10.352, 0.985, 0.78], [5.746, 3.013, 2.424], [3.936, 10.231, 1.931], [1.317, 7.319, 0.634], [5.232, 0.996, 3.997], [7.897, 0.91, 5.24], [1.821, 8.026, 8.716], [5.289, 5.644, 1.617], [7.263, 6.548, 3.625], [9.769, 7.497, 8.169], [2.406, 3.314, 7.364], [4.642, 6.311, 4.631], [0.902, 9.395, 2.721], [8.131, 5.469, 0.715], [3.176, 6.499, 7.279], [2.316, 5.113, 2.246], [7.987, 10.175, 0.484], [9.657, 7.629, 0.588], [0.242, 3.607, 1.612], [7.726, 0.884, 2.597], [10.831, 6.356, 3.172], [2.774, 5.197, 9.948], [5.412, 7.156, 9.235], [1.754, 6.718, 5.037], [6.144, 2.22, 7.932], [0.71, 1.227, 5.917], [7.528, 8.725, 9.285], [5.165, 4.693, 7.322], [2.939, 2.537, 1.207], [0.313, 3.685, 4.486], [0.335, 9.216, 5.314], [5.838, 9.116, 4.086], [6.339, 8.203, 1.389], [9.148, 10.702, 7.782], [8.742, 2.588, 7.135], [4.003, 9.116, 7.342], [6.212, 7.44, 6.65], [1.534, 10.389, 7.745], [5.561, 0.957, 0.644], [0.343, 2.546, 9.355], [10.472, 0.916, 3.668], [8.191, 5.47, 6.558], [2.925, 1.328, 9.372], [2.361, 1.384, 3.373], [8.643, 3.235, 3.823], [10.721, 5.49, 9.782], [3.768, 1.218, 6.41], [8.147, 2.764, 0.642], [2.786, 9.793, 4.901], [10.889, 4.963, 7.067], [3.104, 4.059, 4.402], [10.401, 9.768, 10.05], [3.661, 8.422, 10.744], [9.839, 7.096, 5.348], [1.85, 10.36, 0.213], [8.201, 4.468, 8.925], [5.306, 3.628, 10.585], [9.239, 9.092, 2.997], [5.076, 10.39, 9.439], [6.216, 3.328, 5.462]], "Sn": [[1.188, 10.878, 4.321], [7.043, 3.967, 7.259], [0.132, 5.544, 5.123], [5.525, 7.338, 3.023], [6.662, 4.23, 1.042], [6.878, 2.256, 3.944], [2.028, 1.349, 7.418], [5.863, 8.832, 8.14], [7.567, 0.882, 7.277], [1.745, 3.322, 3.053], [2.442, 8.791, 1.474], [7.776, 7.077, 5.41], [4.22, 1.264, 2.284], [3.451, 6.927, 9.271]]}}, "run_times": ["melt and quench on the learned potential PET-MAD-S 1.6 (with VASP's single points, to correct its pressure), 6 runs (102 atoms): 2,499 to 8,858 s each on 16 vCPUs (AMD EPYC, Intel Xeon).", "r²SCAN+rVV10 relaxation in VASP, 6 runs (102 atoms): 757 to 3,748 s each on 16 vCPUs (AMD EPYC, Intel Xeon).", "r²SCAN response to a field in VASP, 4 runs (102 atoms): 2,678 to 4,846 s each on 16 vCPUs (AMD EPYC, Intel Xeon).", "r²SCAN+rVV10 force constants in VASP, 4 runs (102 atoms): 1,260 to 2,756 s each on 16 vCPUs (AMD EPYC, Intel Xeon).", "r²SCAN+rVV10 elastic constants in VASP, 6 runs (102 atoms): 2,512 to 5,038 s each on 16 vCPUs (AMD EPYC, Intel Xeon).", "HSE06 levels in VASP, 4 runs (102 atoms): 282 to 647 s each on 16 vCPUs (AMD EPYC).", "r²SCAN optical spectrum in VASP, 4 runs (102 atoms): 1,232 to 3,386 s each on 16 vCPUs (AMD EPYC, Intel Xeon)."]}